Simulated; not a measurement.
{"material": "amorphous Tm₂O₃ on monolayer WS₂", "family": "amorphous insulators on monolayer channels", "design": {"channel": "WS2", "host": "Tm", "guest": null, "share": 0.3, "nitrogen": 0}, "what": "one periodic stack of partly crystallised Tm₂O₃ and monolayer WS₂, with two interfaces", "formula": "Tm44W12H8O70S24", "method": "A stack is periodic, with one perfect trigonal prismatic sheet of 12 formula units between the two faces of a film of the insulator. The film was melted and quenched alone by the learned potential PET-MAD, with every mass set to 25 u, and four hydrogens on each face, which extra anions balance (two H₂O in an oxide). Restraints kept it within 21 Å, the anions apart, and each hydrogen on an anion near its face. That potential, with D3's dispersion, laid the sheet on the film and set the stack's height. Then r²SCAN+rVV10 relaxed its atoms for up to about eight steps at Γ, and r²SCAN at one other k-point lined up the sheet and the film's middle by the potentials at their atoms. The insulator's edges are medians over 6 cells of the glass alone, which PET-MAD quenched and r²SCAN relaxed. They are from PBE0 with 1/ε∞ of exact exchange, in one snapshot of PET-MAD's zero-point and 300 K vibrations. The sheet is cut from the 2H crystal, as r²SCAN+rVV10 relaxes that. Its edges are the free sheet's in HSE06, each moved as spin–orbit coupling moves r²SCAN's. The code is our DFT code, but for the crystal, the spin–orbit shifts and the glass's ε∞, which are VASP's.", "check_against_measurements": {"summary": "This method failed its check, against 20 barriers for holes by photoemission on MoS₂ and WS₂ of one or more layers. A change of insulator was 1.31 eV off (root mean square), where 0.5 was allowed and predicting no change gives 1.28. The values were 1.0 eV off, and the worst, one each of TiO₂ and ZnO, 2.5 eV. Three changes of channel on silica were 0.95 eV off, against 0.57. Six conduction edges by internal photoemission were from 0.4 eV too low to 1.4 eV too high. These figures are from before hydrogen was tethered to the anions in the melt. The channel's gap, which the barrier for electrons subtracts, is unchecked, as are the density, the permittivity and the bonds.", "properties": {}}, "known_limit": "Where our DFT code holds a lanthanide's 4f shell in the core, it uses pslibrary's PAW files with an added f projector. That projector was set by agreement with VASP, so a repeat in VASP isn't wholly independent.", "caveats": ["The barriers rest on the dipoles of the film's faces, which the potential and the assumed amount of hydrogen set, and the standard errors leave that out. The potential feels no long-range field, and nothing keeps a film unpolarised. So a stack's barriers are for the film's middle, between faces whose own can differ by 2 eV. An insulator that is grown on a sheet may meet it quite differently, and its screening of the sheet's gap isn't included.", "A stack has a gap if r²SCAN gives it over 0.3 eV at its one k-point. The others are averaged in, and the mean is unsound if they are the majority.", "The learned potential treated Tm as Lu. DFT has Tm with its 4f shell in the core, so the edges leave out any 4f levels.", "By our own rule, a cell is partly crystallised if its cations' strongest Bragg peak is over half a perfect crystal's. Glassy ones have 0.15 to 0.4 of it, and some lie between.", "The hybrid's gaps of these glasses can miss those of real films by about 2 eV either way. Silica's is 9.9 eV against a measured 8.9 (Afanas'ev and Stesmans, 2000).", "The quick quench leaves defects in some films, such as molecules of water, or silicon with under four anions."], "this_stack": {"electron_barrier_ev": 2.416, "hole_barrier_ev": 1.15, "r2scan_gap_at_one_k_point_ev": 1.942}, "mean_of_all_stacks": {"electron_barrier_ev": 2.866, "hole_barrier_ev": 0.7, "percent_with_a_gap": 100.0}, "partly_crystallised": true, "strongest_bragg_peak_of_the_cations": 0.76, "closest_pair_across_without_hydrogen": {"atoms": "S–O", "angstrom": 2.76}, "hydrogens_on_no_anion": 0, "oxygens_with_two_or_more_hydrogens": 0, "quench_ps": 15.0, "structure_from_learned_potential": {"lattice_angstrom": [[10.97, 0.0, 0.0], [-5.485, 9.5, 0.0], [0.0, 0.0, 22.743]], "sites_fractional": [["W", 0.1426, 0.6625, 0.0706], ["S", 0.809, 0.3294, 0.0031], ["S", 0.8108, 0.3304, 0.1412], ["W", 0.3093, 0.9971, 0.0701], ["S", 0.9761, 0.6613, 0.0021], ["S", 0.9771, 0.6636, 0.1395], ["W", 0.1426, 0.1626, 0.0703], ["S", 0.8079, 0.8285, 0.0058], ["S", 0.8112, 0.8294, 0.1409], ["W", 0.3115, 0.4962, 0.0716], ["S", 0.9753, 0.1622, 0.0025], ["S", 0.9781, 0.1636, 0.1406], ["W", 0.4783, 0.8299, 0.0713], ["S", 0.1435, 0.4947, 0.0037], ["S", 0.1438, 0.4957, 0.1394], ["W", 0.4767, 0.3298, 0.0719], ["S", 0.1424, 0.9958, 0.0009], ["S", 0.1408, 0.9952, 0.1372], ["W", 0.6413, 0.6614, 0.073], ["S", 0.3111, 0.3296, 0.0024], ["S", 0.3087, 0.3278, 0.14], ["W", 0.8097, 0.9974, 0.0729], ["S", 0.4774, 0.6631, 0.0031], ["S", 0.4757, 0.6634, 0.1413], ["W", 0.6441, 0.1627, 0.0725], ["S", 0.3107, 0.8297, 0.0018], ["S", 0.3105, 0.8315, 0.1374], ["W", 0.8101, 0.4959, 0.0718], ["S", 0.4785, 0.164, 0.0034], ["S", 0.4753, 0.1622, 0.1403], ["W", 0.977, 0.8284, 0.0707], ["S", 0.6435, 0.4967, 0.0037], ["S", 0.6432, 0.4953, 0.1414], ["W", 0.9752, 0.328, 0.0717], ["S", 0.6444, 0.9967, 0.0032], ["S", 0.6429, 0.9963, 0.1412], ["O", 0.8206, 0.5103, 0.8828], ["O", 0.3964, 0.3, 0.532], ["O", 0.6755, 0.8427, 0.5341], ["O", 0.9057, 0.5736, 0.4895], ["O", 0.1508, 0.6703, 0.2489], ["Tm", 0.465, 0.4881, 0.5848], ["Tm", 0.0669, 0.6152, 0.4295], ["O", 0.507, 0.4925, 0.6807], ["O", 0.7846, 0.8066, 0.6698], ["O", 0.0239, 0.9453, 0.5188], ["O", 0.0044, 0.6014, 0.344], ["O", 0.5966, 0.1688, 0.7684], ["O", 0.1618, 0.4821, 0.4106], ["Tm", 0.9983, 0.5998, 0.8265], ["O", 0.9615, 0.7315, 0.6061], ["Tm", 0.6945, 0.2306, 0.4491], ["O", 0.0597, 0.9511, 0.7214], ["Tm", 0.8038, 0.8266, 0.3302], ["Tm", 0.1797, 0.4885, 0.5763], ["Tm", 0.5786, 0.0628, 0.6865], ["O", 0.2288, 0.7158, 0.5861], ["O", 0.2398, 0.0292, 0.2475], ["O", 0.1711, 0.1771, 0.4445], ["O", 0.4839, 0.4924, 0.4243], ["O", 0.1717, 0.5859, 0.8698], ["Tm", 0.6931, 0.6065, 0.8563], ["O", 0.9055, 0.3813, 0.7988], ["O", 0.3389, 0.2407, 0.7464], ["Tm", 0.8425, 0.8428, 0.5773], ["O", 0.2432, 0.355, 0.6195], ["O", 0.0162, 0.8831, 0.3331], ["Tm", 0.508, 0.5224, 0.3291], ["O", 0.0633, 0.3065, 0.5228], ["Tm", 0.6987, 0.9175, 0.444], ["O", 0.3458, 0.9299, 0.7203], ["O", 0.0653, 0.6279, 0.7237], ["Tm", 0.6939, 0.2973, 0.8481], ["O", 0.6744, 0.2508, 0.2883], ["Tm", 0.7114, 0.5809, 0.4603], ["O", 0.6823, 0.5784, 0.5532], ["O", 0.8685, 0.3157, 0.3863], ["Tm", 0.016, 0.9453, 0.8176], ["O", 0.3185, 0.0391, 0.3625], ["O", 0.5782, 0.7428, 0.3748], ["O", 0.2941, 0.7509, 0.363], ["O", 0.5982, 0.4154, 0.8086], ["O", 0.7951, 0.1787, 0.6646], ["O", 0.9742, 0.4264, 0.6084], ["Tm", 0.8314, 0.5057, 0.5809], ["O", 0.9004, 0.046, 0.788], ["Tm", 0.1756, 0.8438, 0.306], ["Tm", 0.4805, 0.1644, 0.5645], ["O", 0.4628, 0.822, 0.4679], ["Tm", 0.7839, 0.4467, 0.3318], ["O", 0.8169, 0.8524, 0.8763], ["Tm", 0.1572, 0.1709, 0.5499], ["O", 0.418, 0.3088, 0.3296], ["Tm", 0.404, 0.9914, 0.8179], ["O", 0.519, 0.9969, 0.5952], ["O", 0.7849, 0.1467, 0.872], ["O", 0.7208, 0.6025, 0.3109], ["Tm", 0.1362, 0.8389, 0.5513], ["Tm", 0.3837, 0.6186, 0.8384], ["Tm", 0.92, 0.7192, 0.7015], ["O", 0.3667, 0.57, 0.5239], ["O", 0.8895, 0.0458, 0.3825], ["O", 0.8868, 0.7088, 0.7942], ["Tm", 0.6875, 0.9284, 0.8219], ["Tm", 0.4712, 0.8022, 0.56], ["Tm", 0.7833, 0.1381, 0.3182], ["O", 0.947, 0.0705, 0.6026], ["O", 0.2474, 0.039, 0.5937], ["O", 0.8188, 0.7916, 0.4284], ["Tm", 0.3648, 0.2979, 0.8479], ["O", 0.7843, 0.481, 0.6792], ["Tm", 0.5724, 0.709, 0.7069], ["Tm", 0.0097, 0.2493, 0.4311], ["O", 0.4736, 0.5101, 0.8864], ["Tm", 0.3831, 0.615, 0.4334], ["Tm", 0.4915, 0.8131, 0.3071], ["O", 0.0066, 0.3051, 0.2847], ["O", 0.7082, 0.9292, 0.2812], ["O", 0.1371, 0.1447, 0.8576], ["O", 0.05, 0.2844, 0.723], ["O", 0.4619, 0.1665, 0.8708], ["O", 0.4688, 0.1275, 0.4698], ["Tm", 0.1551, 0.5254, 0.3118], ["Tm", 0.2699, 0.7231, 0.6861], ["Tm", 0.4456, 0.1558, 0.2884], ["O", 0.6493, 0.931, 0.7263], ["O", 0.1694, 0.8645, 0.8447], ["Tm", 0.9236, 0.3901, 0.7042], ["Tm", 0.5756, 0.3614, 0.7201], ["Tm", 0.8845, 0.0455, 0.6952], ["O", 0.3452, 0.6215, 0.742], ["O", 0.6055, 0.03, 0.383], ["Tm", 0.3873, 0.9377, 0.421], ["O", 0.3698, 0.5862, 0.2934], ["Tm", 0.2779, 0.3954, 0.7172], ["Tm", 0.8567, 0.2047, 0.5719], ["Tm", 0.0275, 0.258, 0.8209], ["O", 0.4742, 0.8581, 0.8467], ["O", 0.6617, 0.3929, 0.4109], ["O", 0.4262, 0.6702, 0.6344], ["O", 0.4154, 0.9413, 0.2647], ["O", 0.7102, 0.2904, 0.5437], ["O", 0.2507, 0.4007, 0.8111], ["Tm", 0.0474, 0.9522, 0.4238], ["Tm", 0.2699, 0.066, 0.6883], ["O", 0.8058, 0.128, 0.4821], ["O", 0.4935, 0.2004, 0.6565], ["Tm", 0.3954, 0.2628, 0.4266], ["O", 0.1659, 0.8334, 0.4554], ["O", 0.604, 0.7075, 0.7994], ["H", 0.4001, 0.9271, 0.2227], ["H", 0.1963, 0.6862, 0.2114], ["H", 0.0318, 0.275, 0.249], ["H", 0.1725, 0.0599, 0.2536], ["H", 0.1799, 0.8715, 0.887], ["H", 0.8359, 0.8818, 0.9169], ["H", 0.1599, 0.5709, 0.9117], ["H", 0.7791, 0.1266, 0.9135]]}, "structure_after_r2scan": {"lattice_angstrom": [[10.97, 0.0, 0.0], [-5.485, 9.5, 0.0], [0.0, 0.0, 22.743]], "sites_fractional": [["W", 0.0694, 0.6762, 0.0704], ["S", 0.7358, 0.3431, 0.0014], ["S", 0.7365, 0.3419, 0.1401], ["W", 0.2371, 0.0114, 0.0707], ["S", 0.9023, 0.6771, 0.0024], ["S", 0.9054, 0.6767, 0.1411], ["W", 0.0711, 0.1764, 0.0715], ["S", 0.7352, 0.8421, 0.0037], ["S", 0.7367, 0.8427, 0.1413], ["W", 0.2363, 0.5093, 0.0707], ["S", 0.9045, 0.1749, 0.0032], ["S", 0.9033, 0.1762, 0.1406], ["W", 0.4039, 0.8435, 0.0695], ["S", 0.0683, 0.5083, 0.002], ["S", 0.0669, 0.507, 0.1386], ["W", 0.4046, 0.3442, 0.0717], ["S", 0.0691, 0.0094, 0.0022], ["S", 0.0711, 0.0102, 0.1404], ["W", 0.5703, 0.6757, 0.0721], ["S", 0.2377, 0.3431, 0.002], ["S", 0.2371, 0.344, 0.1406], ["W", 0.7365, 0.0091, 0.0718], ["S", 0.4047, 0.6753, 0.0016], ["S", 0.4028, 0.6776, 0.1397], ["W", 0.5701, 0.1772, 0.0703], ["S", 0.2364, 0.8439, 0.0011], ["S", 0.2369, 0.8442, 0.138], ["W", 0.7376, 0.5098, 0.072], ["S", 0.4032, 0.1784, 0.0016], ["S", 0.4051, 0.1771, 0.14], ["W", 0.9034, 0.8431, 0.0722], ["S", 0.5726, 0.5106, 0.0036], ["S", 0.5709, 0.5098, 0.1416], ["W", 0.9017, 0.3413, 0.0706], ["S", 0.5717, 0.0107, 0.0012], ["S", 0.5699, 0.0105, 0.1389], ["O", 0.8482, 0.5104, 0.8841], ["O", 0.417, 0.296, 0.5314], ["O", 0.697, 0.8385, 0.5329], ["O", 0.9214, 0.5673, 0.4882], ["O", 0.1768, 0.6597, 0.2456], ["Tm", 0.487, 0.4851, 0.5854], ["Tm", 0.0826, 0.6063, 0.4282], ["O", 0.5286, 0.4884, 0.6816], ["O", 0.8089, 0.8042, 0.6699], ["O", 0.0457, 0.9397, 0.5182], ["O", 0.0246, 0.5962, 0.341], ["O", 0.6202, 0.1684, 0.7688], ["O", 0.1797, 0.475, 0.4098], ["Tm", 0.0256, 0.5988, 0.8259], ["O", 0.9824, 0.7256, 0.6058], ["Tm", 0.7138, 0.2281, 0.4486], ["O", 0.0824, 0.9474, 0.722], ["Tm", 0.8232, 0.8236, 0.3297], ["Tm", 0.2006, 0.4833, 0.5764], ["Tm", 0.6024, 0.0596, 0.6868], ["O", 0.2513, 0.7117, 0.5866], ["O", 0.2439, 0.0172, 0.2448], ["O", 0.1888, 0.1714, 0.4452], ["O", 0.5033, 0.4888, 0.4245], ["O", 0.1987, 0.5875, 0.8723], ["Tm", 0.7194, 0.6059, 0.8565], ["O", 0.9309, 0.3793, 0.7997], ["O", 0.3624, 0.2375, 0.7477], ["Tm", 0.8639, 0.8377, 0.5767], ["O", 0.2641, 0.349, 0.6193], ["O", 0.0336, 0.8741, 0.3323], ["Tm", 0.5276, 0.5174, 0.3288], ["O", 0.083, 0.302, 0.5222], ["Tm", 0.7193, 0.9134, 0.4434], ["O", 0.3694, 0.9276, 0.7205], ["O", 0.0877, 0.6243, 0.7246], ["Tm", 0.7187, 0.2952, 0.849], ["O", 0.6847, 0.242, 0.2878], ["Tm", 0.731, 0.5797, 0.4602], ["O", 0.7045, 0.5776, 0.5536], ["O", 0.8869, 0.3136, 0.3843], ["Tm", 0.0417, 0.9423, 0.818], ["O", 0.3264, 0.0254, 0.3613], ["O", 0.5997, 0.7377, 0.3742], ["O", 0.3101, 0.7422, 0.3631], ["O", 0.6212, 0.412, 0.8107], ["O", 0.8189, 0.1754, 0.6644], ["O", 0.9939, 0.4219, 0.6082], ["Tm", 0.8502, 0.5, 0.5811], ["O", 0.9263, 0.0432, 0.789], ["Tm", 0.1888, 0.829, 0.3042], ["Tm", 0.5013, 0.1597, 0.5646], ["O", 0.4839, 0.8187, 0.4674], ["Tm", 0.8001, 0.4401, 0.3309], ["O", 0.8462, 0.85, 0.8793], ["Tm", 0.1768, 0.1653, 0.5493], ["O", 0.4315, 0.3016, 0.3308], ["Tm", 0.4296, 0.9904, 0.818], ["O", 0.5406, 0.9933, 0.5959], ["O", 0.8049, 0.1412, 0.8717], ["O", 0.7405, 0.5984, 0.3098], ["Tm", 0.1575, 0.833, 0.5512], ["Tm", 0.4067, 0.6166, 0.839], ["Tm", 0.9426, 0.7158, 0.7015], ["O", 0.3878, 0.5665, 0.5236], ["O", 0.9062, 0.0413, 0.3804], ["O", 0.911, 0.7065, 0.7951], ["Tm", 0.7131, 0.9255, 0.8225], ["Tm", 0.4926, 0.7979, 0.56], ["Tm", 0.8006, 0.1325, 0.3176], ["O", 0.9684, 0.066, 0.6019], ["O", 0.2693, 0.0347, 0.5932], ["O", 0.8417, 0.7895, 0.4274], ["Tm", 0.3889, 0.2949, 0.8477], ["O", 0.808, 0.4785, 0.6797], ["Tm", 0.5959, 0.7064, 0.7073], ["Tm", 0.029, 0.2435, 0.43], ["O", 0.4962, 0.5082, 0.8878], ["Tm", 0.4016, 0.6106, 0.4331], ["Tm", 0.5109, 0.8115, 0.3088], ["O", 0.0303, 0.2935, 0.2868], ["O", 0.7249, 0.9256, 0.2792], ["O", 0.1617, 0.1417, 0.8598], ["O", 0.0721, 0.2802, 0.7241], ["O", 0.489, 0.1634, 0.8735], ["O", 0.4882, 0.1238, 0.4687], ["Tm", 0.1744, 0.5161, 0.3124], ["Tm", 0.2921, 0.7201, 0.6863], ["Tm", 0.4519, 0.1453, 0.2889], ["O", 0.6754, 0.9294, 0.7275], ["O", 0.1946, 0.8604, 0.8441], ["Tm", 0.9455, 0.3858, 0.7043], ["Tm", 0.5997, 0.3584, 0.7212], ["Tm", 0.9089, 0.0426, 0.6954], ["O", 0.3695, 0.6203, 0.743], ["O", 0.6213, 0.0213, 0.3808], ["Tm", 0.4043, 0.9316, 0.4207], ["O", 0.3892, 0.5829, 0.2932], ["Tm", 0.3016, 0.3927, 0.7174], ["Tm", 0.8782, 0.2002, 0.5711], ["Tm", 0.0512, 0.256, 0.8208], ["O", 0.4989, 0.8568, 0.8473], ["O", 0.6793, 0.39, 0.4099], ["O", 0.4474, 0.6632, 0.6345], ["O", 0.4232, 0.9294, 0.2636], ["O", 0.7299, 0.2853, 0.5431], ["O", 0.2746, 0.3981, 0.8116], ["Tm", 0.0723, 0.9467, 0.4229], ["Tm", 0.2927, 0.0633, 0.6879], ["O", 0.8264, 0.1258, 0.4803], ["O", 0.5165, 0.198, 0.6568], ["Tm", 0.4147, 0.2613, 0.4289], ["O", 0.1835, 0.8248, 0.455], ["O", 0.6278, 0.705, 0.8008], ["H", 0.4271, 0.9313, 0.2213], ["H", 0.2495, 0.6851, 0.2166], ["H", 0.065, 0.2553, 0.2572], ["H", 0.1721, 0.0381, 0.2572], ["H", 0.209, 0.8682, 0.8864], ["H", 0.8711, 0.8927, 0.9176], ["H", 0.1972, 0.6064, 0.9139], ["H", 0.8067, 0.127, 0.9134]]}, "definitions": "The barrier for holes is the channel's valence edge less the insulator's, and that for electrons is the insulator's conduction edge less the channel's. By our own rule, the glass's valence edge passes over one filled level for every 20 anions, which in oxides usually puts it 0.2 to 0.7 eV under the highest, and with nitrogen can put it further. Its conduction edge passes over up to as many empty levels that are spread over fewer than ten atoms.", "run_times": ["r²SCAN and HSE06 on the channel in our DFT code, 2 runs (3 to 12 atoms): 22 to 28 s each on 16 vCPUs (AMD EPYC, Intel Xeon).", "melt, quench and vibrations of the glass with PET-MAD, 6 runs (100 atoms): 1,040 to 2,305 s each on 4 vCPUs (AMD EPYC, Intel Xeon).", "r²SCAN relaxation of the glass in our DFT code, 6 runs (100 atoms): 101 to 878 s each on 16 vCPUs (AMD EPYC, Intel Xeon).", "levels of the glass in our DFT code, once with HSE06 and twice with dielectric-dependent PBE0, 6 runs (100 atoms): 205 to 472 s each on 16 vCPUs (AMD EPYC, Intel Xeon).", "melt and quench of the film with PET-MAD, 16 runs (122 atoms): 722 to 2,474 s each on 4 vCPUs (AMD EPYC, Intel Xeon).", "relaxation of the sheet on the film with PET-MAD and D3, 16 runs (158 atoms): 423 to 664 s each on 4 vCPUs (AMD EPYC).", "r²SCAN+rVV10 relaxation of the stack in our DFT code, 16 runs (158 atoms): 76 to 179 s each on 16 vCPUs (AMD EPYC, Intel Xeon)."]}